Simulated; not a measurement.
{"formula": "Ba2Se3", "space_group": "I4_1md", "property": "spontaneous polarisation and its reversal", "method": {"name": "r²SCAN+rVV10, with a search for a non-polar structure from which the Berry phase could be followed, at 0 K", "program": "The DFT code, with our own scripts for that search", "known_error": "In our tests on eight crystals a second program repeated the reference's energy within about 4 meV per atom, but those references all had sound paths to their crystals, and lay less than 200 meV per atom above them."}, "notes": ["The reference was relaxed with its symmetry held, and is given with its own axes, origin and order of sites.", "References were sought only in the crystal's primitive cell. An antipolar order that needs a larger cell wasn't tried, and could lie far lower, even below the crystal."], "caution": "Some of these results are doubtful; see the notes after them.", "structure": {"cell": {"a": 6.135, "c": 16.841}, "sites": [["Ba", "4a", 0, 0, 0], ["Ba", "4a", 0, 0, 0.3967], ["Se", "4a", 0, 0, 0.1961], ["Se", "8b", 0, 0.3045, 0.8318]], "relaxed_in": "r²SCAN+rVV10", "starting_structure": "a calculated one from the Alexandria database"}, "values": {"spontaneous_polarisation_μC_per_cm2": null, "switching_barrier_upper_bound_meV_per_atom": null, "polar_well_depth_upper_bound_meV_per_atom": null, "ideal_switching_field_upper_bound_MV_per_cm": null, "reference_energy_above_the_crystal_meV_per_atom": 86.1, "reference_structure": {"space_group": "I4_1/amd", "origin_choice": 2, "cell": {"a": 5.945, "c": 17.148}, "sites": [["Ba", "8e", 0, 0.25, 0.0719], ["Se", "4a", 0, 0.75, 0.125], ["Se", "8d", 0, 0, 0.5]]}}, "ground_state": {"method": "r²SCAN+rVV10", "program": "dft", "energy_above_hull_meV_per_atom": 48, "magnetic_order": "none"}, "notes_on_the_results": {"notes": ["No polarisation or barrier is given. The reference is a non-polar structure halfway to the reversed crystal, but it has no gap, or one under 0.15 eV, in r²SCAN+rVV10 (whose gaps are usually too narrow). Each atom is taken straight to a nearby place of its kind in the reversed copy, so routes on which a group turns far, and most on which layers slide, aren't tried.", "With no path to it, a reference this high says little of how firmly the crystal is polar, and no depth is given for the polar well.", "The search went on to far references, which take a large shear, or a shift of over 1.2 Å for some atom or 0.56 Å as a root mean square. Their paths' values are printed only for comparison, since a real crystal may well not switch by so long a route.", "A far one, in space group C2/c, lies 200 meV per atom above the crystal. Its unrelaxed path's barrier is 200 meV per atom, and it carries 1.2 μC/cm².", "A far one, in space group C2/c, lies 200 meV per atom above the crystal. It gives no polarisation, since on the way to it the gap closes, or falls under 0.15 eV, in r²SCAN+rVV10 (whose gaps are usually too narrow).", "The remaining notes are on the crystal's structure and ground state.", "At its size, the gap in r²SCAN+rVV10 is typically 20 to 40% too narrow, by our tests, and can be under half the real one."]}, "run_times": {"this_property": ["r²SCAN+rVV10 relaxation (10 atoms, 32 k-points, 5 steps): 19 s on 4 vCPUs (Intel Xeon).", "r²SCAN+rVV10 relaxation, 6 runs (10 atoms): from 5 s (32 k-points, 2 steps) to 11 s (36 k-points, 10 steps) on 16 vCPUs, summing to 52 s.", "r²SCAN+rVV10 single point (10 atoms, 288 k-points): 17 s on 4 vCPUs (AMD EPYC).", "r²SCAN+rVV10 single point, 2 runs (10 atoms, 128 k-points): 7 to 11 s each on 16 vCPUs.", "The learned potential PET-OMat, screening of polarisation-switching paths (10 atoms, 2 paths): 13 s on 4 vCPUs (AMD EPYC).", "r²SCAN+rVV10 single point with band energies, 6 runs (10 atoms, 32 k-points): from 7 s (bands at 60 k-points) to 10 s (bands at 73 k-points) on 16 vCPUs (AMD EPYC), summing to 52 s.", "r²SCAN+rVV10 single point with band energies, 2 runs (10 atoms, 32 k-points, bands at 15 k-points): 13 s each on 4 vCPUs (AMD EPYC).", "r²SCAN+rVV10 single point with Berry-phase polarisation, 16 runs (10 atoms, 5×5×5 k-mesh): 7 to 13 s each on 16 vCPUs, summing to 2.7 min.", "r²SCAN+rVV10 single point with Berry-phase polarisation (10 atoms, 5×5×5 k-mesh): 15 s on 4 vCPUs (Intel Xeon).", "r²SCAN+rVV10 single point with Berry-phase polarisation, stopped by an error, 2 runs (10 atoms, 5×5×5 k-mesh): 61 to 64 s each on 16 vCPUs (AMD EPYC).", "Together these used 1.9 vCPU-hours."]}}